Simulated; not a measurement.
{"what": "the Si 2p XPS line at a defect", "defect": "interstitial H", "place": "7.3 Å into the Si from interface 1, Si(001) under SiO₂", "stack": "SiO₂ on Si(001) (model 2)", "series": ["XPS lines: interstitial H in a stack of SiO₂ on Si(001) (model 2), by its depth at interface 2, Si(001) under SiO₂"], "model": "The clean cell has 257 atoms and is 12.2 × 12.2 Å in the plane. It repeats 18 Å of Si and 12 Å of amorphous SiO₂, with no vacuum. In the plane the Si has r²SCAN's lattice constant (a = 5.444 Å). The film is one small, fully bonded network of about 2.2 g/cm³, which stands in for the glass. The channel's atoms with one, two and three bonds to O number 5, 4 and 3 at interface 1, and 3, 4 and 5 at interface 2. The cell is one of 48 networks that were annealed by switching bonds under a model of springs, with six H atoms on chosen sorts of site. The learned potential PET-MAD relaxed the lowest, and r²SCAN chose among eight for a low energy, a clean gap, a small field in the channel and a usual density. The cell was aged until 47 anneals and pushes with PET-MAD proposed nothing that r²SCAN put 0.01 eV lower. r²SCAN then relaxed its atoms and its period. A real interface has many local structures, and this is only one.", "method": "XPS binding energies by ΔSCF in VASP 6.6.1, with plane waves to 420 eV and PAW potentials, in the screened hybrid HSE06, the meta-GGA r²SCAN and the GGA PBEsol, each self-consistent. A binding energy is the total energy with one core electron taken from one atom, less the ground state's, with the atoms held. The valence electrons relax about the hole. The hole is spherical and has no spin, and the other core electrons are frozen, so there are no multiplets, spin–orbit splittings, satellites or widths. The structures were relaxed beforehand in our DFT code's HSE06. The runs have the one k-point (¼, ¼, ¼). The electron leaves the cell, and the hole's periodic images are removed by this study's own solution of Komsa and Pasquarello's model, with the layers' calculated optical permittivities. That leaves a lone hole at its nearest interface, with the thick layer on each side going on for ever, and with any layer of under 8.5 Å between them as it is. No layer has free carriers. The defect has the lowest form that a search found near its site, from starts that were built by rule or proposed by learned potentials. It's named as it was built, and its bonds show what it became. Only a few of the added and near atoms have a hole. Most near ones were picked for a bond to an added atom or for the largest change of their potential in our DFT code, so they aren't typical. Each charge has the spin that a search for lower electronic states found in our DFT code, and keeps it with the hole. Of the charges that stayed at the defect, those given are up to three that HSE06 has lowest as the Fermi level crosses the gap of Si, with the one at its top, and the neutral one of a bare O vacancy. None under −4 was tried, and those over +4 only for some impurities and added protons. The defect's own images are removed by that model too, with static permittivities, and its cell is lined up with the clean stack at the far atoms. The PAW files are H, O and Si_GW. VASP's warning from BRMIX comes once, as a charged cell's run starts from neutral atoms' densities, and is harmless there. Where mixing didn't settle, a run went on by direct minimisation, and any error from FEXCP is that first try's.", "known_errors": "Against measurements, this study's HSE06 values (r²SCAN's at metals) were off on average by 0.32 eV (28.4%) in 55 shifts of atoms at interfaces or defects (with the right sign in 50 of the 51 of 0.3 eV or more), 0.33 eV (12.1%) in 16 shifts between layers (with the right sign in 16 of the 16 of 0.3 eV or more) and 0.42 eV (42% of a typical shift of 1 eV) in 38 lines counted from another element's or from a metal's Fermi level. Our marks are 25% with nine right signs in ten for each of the first two groups, and 0.5 eV for the third. By those, the first misses. Without GeO₂'s values, whose miss led us to change Ge's PAW file, the first group was 0.29 eV (26.6%) off, and the first misses. 49 more measured values have no calculated one. A measured peak's assignment to a bonding is itself often inferred, and some were measured on another shell, as Ga's and Ge's 3d. Of the shifts in the first two groups, Si's 36 were 0.20 eV (10.8%) off. As a test of the frozen core, HSE06's shifts between gas molecules were set against all-electron ΔSCF in PySCF: Si 2p was, on average over 5 shifts, 0.26 eV (12%) too large. In r²SCAN, a cell of twice the area moved six shifts in three clean stacks by up to 0.04 eV (4% of a shift of 1 eV), and a 4 × 4 mesh of k-points by up to 0.01. A shift between two layers includes this model's interface dipole. Its error can only be judged from the band offsets, which have the functional's own error too. In our DFT code's HSE06 its barrier for holes from Si into amorphous SiO₂, as a mean over its interfaces, is 0.73 eV (16%) under the median of 4 laboratories' measurements. Over this study's defects the size checks average 0.02, 0.03 and 0.07 eV at charges 0, ±1 and ±2 (about 9, 3 and 6% of the initial-state changes), though far-reaching forms have none. At ±3 and ±4, where few have one, the correction for the defect's images averages 0.4 eV (25%). No higher charge has one, so those are the least sure. ", "notes": ["No value is given where the hole pulls an empty level under the filled ones, and draws electrons into it, which sudden photoemission need not do. That is so in r²SCAN and PBEsol for Si88 in charge +1 and Si77 in charge +1."], "conventions": "A shift is positive where the binding energy is higher, and counts from a layer's mean line in the clean stack: Si 2p from that of the Si. A mean line is that of the layer's regular inner atoms, with their mean initial state and the mean screening of up to three of them. A shift's initial-state part is that of the core's Kohn–Sham level in the ground state, and its final-state part is the rest, which comes from how the hole is screened. Each binding energy is calculated as a difference from the same line in a gas, and put on an absolute scale by the measured Si 2p at 107.3 eV in SiH₄ (as given in Ozaki, arXiv:1607.05544, 2016). A shift uses no measured value. The valence edge of Si is its bulk's, at the layer's middle in the clean stack, in each functional's own bands, and a crystal's includes spin–orbit coupling. Its distance from this cell's last filled level is our DFT code's, with r²SCAN's for PBEsol. A measurement from the Fermi level is higher by that level's height over the edge. An IAO charge is an atom's charge in our DFT code's intrinsic atomic orbitals, in HSE06, without the hole. Atoms keep their numbers in the clean stack. A depth counts from the plane that divides two layers, which an interface's own atoms can lie on either side of. Both interfaces are Si(001) under SiO₂. Added atoms follow the last. A change is an atom's binding energy with the defect, less its own in the clean stack. Places in Å count from the defect's centre, with z across the layers. A size check is what a cell of twice the area, relaxed again, would add to a line's initial-state part, going by the potential at that atom in our DFT code's HSE06. The values don't include it.", "mean_lines_of_the_clean_stack": [{"line": "Si 2p", "layer": "Si", "inner_atoms": 90, "of_which_a_hole_counts_in_the_mean": 1, "shift_eV": "the zero", "Si 2p binding energy from the valence edge of Si, eV": {"HSE06": 99.14, "r²SCAN": 99.29, "PBEsol": 99.61}, "standard_deviation_of_their_initial_state_shifts_in_PBEsol_eV": 0.09, "slope_of_the_layer's_initial_state_shifts_along_z_in_PBEsol_eV_per_nm": -0.01, "part of the line that is screening by the other layers, in the continuum model, eV": 0.02}, {"line": "Si 2p", "layer": "amorphous SiO₂", "inner_atoms": 15, "of_which_a_hole_counts_in_the_mean": 3, "shift_eV": {"HSE06": 4.08, "r²SCAN": 4.19, "PBEsol": 3.8}, "Si 2p binding energy from the valence edge of Si, eV": {"HSE06": 103.22, "r²SCAN": 103.48, "PBEsol": 103.42}, "standard_deviation_of_their_initial_state_shifts_in_PBEsol_eV": 0.16, "slope_of_the_layer's_initial_state_shifts_along_z_in_PBEsol_eV_per_nm": 0.08, "part of the line that is screening by the other layers, in the continuum model, eV": -0.25}], "the_same_atoms_in_the_clean_stack": [{"atom": "Si88", "place": "6.5 Å into the Si from interface 1", "bonds_angstrom": {"Si99": 2.339, "Si77": 2.362, "Si72": 2.365, "Si100": 2.378}, "iao_charge": 0.0, "Si 2p shift, eV": {"HSE06": 0.03, "r²SCAN": 0.03, "PBEsol": 0.03}, "parts_of_PBEsol's_shift_eV": {"initial_state": 0.02, "final_state": 0.01}}, {"atom": "Si77", "place": "7.9 Å into the Si from interface 1", "bonds_angstrom": {"Si87": 2.346, "Si67": 2.351, "Si68": 2.354, "Si88": 2.362}, "iao_charge": 0.0, "Si 2p shift, eV": {"HSE06": -0.01, "r²SCAN": -0.01, "PBEsol": -0.02}, "parts_of_PBEsol's_shift_eV": {"initial_state": -0.02, "final_state": 0.0}}, {"atom": "Si87", "place": "6.6 Å into the Si from interface 1", "bonds_angstrom": {"Si96": 2.331, "Si77": 2.346, "Si76": 2.35, "Si97": 2.354}, "iao_charge": 0.0, "Si 2p shift, eV": {"HSE06": -0.08, "r²SCAN": -0.07, "PBEsol": -0.07}, "parts_of_PBEsol's_shift_eV": {"initial_state": -0.09, "final_state": 0.02}}], "with_the_defect": [{"charge": "+1", "net_spin_moment_mu_B": 0, "Fermi levels at which our DFT code's HSE06 has it lowest of the charges that stayed at the defect, in eV over the valence edge of Si where that layer comes nearest, in a gap of 1.13 eV": [0.0, 0.8], "place": "7.3 Å into the Si from interface 1", "new_bonds_angstrom": {"Si77–H258": 1.6, "Si88–H258": 1.59}, "broken_bonds_angstrom": {"Si77–Si88": 3.14}, "atoms_with_a_hole": [{"atom": "Si88", "which": "bonded to the added H", "place": "6.3 Å into the Si from interface 1", "bonds_angstrom": {"H258": 1.594, "Si99": 2.318, "Si72": 2.347, "Si100": 2.356}, "iao_charge": 0.22, "Si 2p shift, eV": {"HSE06": 1.14}, "change_eV": {"HSE06": 1.11}, "size_check_eV": 0.0}, {"atom": "Si77", "which": "bonded to the added H", "place": "8.1 Å into the Si from interface 1", "bonds_angstrom": {"H258": 1.601, "Si87": 2.326, "Si68": 2.33, "Si67": 2.338}, "iao_charge": 0.22, "Si 2p shift, eV": {"HSE06": 1.13}, "change_eV": {"HSE06": 1.15}, "size_check_eV": 0.0}, {"atom": "Si87", "which": "3.1 Å from the defect's centre", "place": "6.5 Å into the Si from interface 1", "bonds_angstrom": {"Si77": 2.326, "Si96": 2.332, "Si76": 2.351, "Si97": 2.352}, "iao_charge": -0.01, "Si 2p shift, eV": {"HSE06": 0.37, "r²SCAN": 0.36, "PBEsol": 0.31}, "parts_of_PBEsol's_shift_eV": {"initial_state": 0.3, "final_state": 0.01}, "change_eV": {"HSE06": 0.45, "r²SCAN": 0.43, "PBEsol": 0.38}, "parts_of_PBEsol's_change_eV": {"initial_state": 0.39, "final_state": -0.01}, "size_check_eV": 0.0}], "near_atoms_angstrom": {"H258": [0.0, 0.0, 0.0], "Si88": [1.09, 0.64, 0.97], "Si77": [-1.35, -0.11, -0.86], "Si67": [-0.48, -1.91, -2.07], "Si100": [1.48, -1.29, 2.27], "Si72": [2.71, 1.2, -0.64], "Si87": [-2.95, -0.62, 0.75], "Si99": [0.12, 2.4, 2.12], "Si68": [-1.68, 1.86, -2.07], "Si90": [1.98, -3.02, 0.72], "Si80": [0.15, -3.65, -0.63], "Si60": [1.36, -1.23, -3.35], "Si61": [3.22, -0.64, -2.01], "Si96": [-2.2, -2.37, 2.09], "Si107": [-0.43, -1.79, 3.59], "Si70": [2.02, 3.01, -2.01], "Si59": [0.18, 2.4, -3.38]}, "PBEsol's initial-state changes of the near atoms' lines, with no hole, eV": {"Si88 2p": 0.92, "Si77 2p": 0.95, "Si67 2p": 0.37, "Si100 2p": 0.36, "Si72 2p": 0.37, "Si87 2p": 0.39, "Si99 2p": 0.41, "Si68 2p": 0.38, "Si90 2p": 0.32, "Si80 2p": 0.31, "Si60 2p": 0.31, "Si61 2p": 0.32, "Si96 2p": 0.33, "Si107 2p": 0.33, "Si70 2p": 0.3, "Si59 2p": 0.31}}, {"charge": "−1", "net_spin_moment_mu_B": 0, "Fermi levels at which our DFT code's HSE06 has it lowest of the charges that stayed at the defect, in eV over the valence edge of Si where that layer comes nearest, in a gap of 1.13 eV": [0.8, 1.13], "place": "9.1 Å into the Si from interface 1", "new_bonds_angstrom": {"Si77–H258": 1.71}, "atoms_with_a_hole": [{"atom": "Si88", "which": "2.6 Å from the defect's centre", "place": "6.5 Å into the Si from interface 1", "bonds_angstrom": {"Si99": 2.329, "Si77": 2.343, "Si72": 2.355, "Si100": 2.358}, "iao_charge": -0.01, "Si 2p shift, eV": {"HSE06": -0.56, "r²SCAN": -0.54, "PBEsol": -0.47}, "parts_of_PBEsol's_shift_eV": {"initial_state": -0.44, "final_state": -0.03}, "change_eV": {"HSE06": -0.59, "r²SCAN": -0.57, "PBEsol": -0.5}, "parts_of_PBEsol's_change_eV": {"initial_state": -0.47, "final_state": -0.03}, "size_check_eV": 0.0}, {"atom": "Si77", "which": "bonded to the added H", "place": "8.1 Å into the Si from interface 1", "bonds_angstrom": {"H258": 1.713, "Si67": 2.333, "Si68": 2.337, "Si88": 2.343, "Si87": 2.507}, "iao_charge": 0.07, "Si 2p shift, eV": {"HSE06": -0.48, "r²SCAN": -0.47, "PBEsol": -0.43}, "parts_of_PBEsol's_shift_eV": {"initial_state": -0.45, "final_state": 0.02}, "change_eV": {"HSE06": -0.46, "r²SCAN": -0.46, "PBEsol": -0.42}, "parts_of_PBEsol's_change_eV": {"initial_state": -0.43, "final_state": 0.01}, "size_check_eV": 0.0}, {"atom": "Si87", "which": "4.2 Å from the defect's centre", "place": "6.7 Å into the Si from interface 1", "bonds_angstrom": {"Si96": 2.345, "Si76": 2.363, "Si97": 2.365, "Si77": 2.507}, "iao_charge": -0.12, "Si 2p shift, eV": {"HSE06": -0.81, "r²SCAN": -0.78, "PBEsol": -0.69}, "parts_of_PBEsol's_shift_eV": {"initial_state": -0.61, "final_state": -0.08}, "change_eV": {"HSE06": -0.73, "r²SCAN": -0.71, "PBEsol": -0.61}, "parts_of_PBEsol's_change_eV": {"initial_state": -0.52, "final_state": -0.09}, "size_check_eV": -0.01}], "near_atoms_angstrom": {"H258": [0.0, 0.0, 0.0], "Si77": [-1.33, -0.44, 0.98], "Si60": [0.79, -1.75, -1.51], "Si59": [-0.4, 1.89, -1.53], "Si72": [2.06, 0.65, 1.2], "Si88": [0.28, 0.03, 2.61], "Si68": [-2.26, 1.34, -0.23], "Si67": [-1.03, -2.42, -0.21], "Si70": [1.45, 2.46, -0.19], "Si61": [2.65, -1.15, -0.19], "Si48": [0.2, 0.06, -2.89], "Si87": [-3.3, -1.05, 2.42], "Si99": [-0.41, 1.84, 3.91], "Si80": [-0.4, -4.18, 1.18], "Si78": [-2.85, 3.11, 1.15], "Si56": [-2.87, -2.96, -1.54], "Si57": [-4.07, 0.73, -1.58]}, "PBEsol's initial-state changes of the near atoms' lines, with no hole, eV": {"Si77 2p": -0.43, "Si60 2p": -0.34, "Si59 2p": -0.34, "Si72 2p": -0.36, "Si88 2p": -0.47, "Si68 2p": -0.46, "Si67 2p": -0.43, "Si70 2p": -0.29, "Si61 2p": -0.3, "Si48 2p": -0.27, "Si87 2p": -0.52, "Si99 2p": -0.28, "Si80 2p": -0.25, "Si78 2p": -0.27, "Si56 2p": -0.26, "Si57 2p": -0.26}}], "agreement_of_the_functionals_on_the_changes": {"margin": 0.1, "all methods": {"on_each_atom's_sign": {"agree": 4, "disagree": 0}, "on_each_pair's_order": {"agree": 5, "disagree": 0, "too_close_to_tell": 1}}, "r²SCAN against HSE06": {"on_each_atom's_sign": {"agree": 4, "disagree": 0}, "on_each_pair's_order": {"agree": 6, "disagree": 0}, "mean_difference": 0.005, "mean_absolute_difference_as_percent_of_the_mean_size": 2.7, "mean_absolute_difference_in_changes_between_atoms_as_percent_of_their_mean_size": 3.8}, "PBEsol against HSE06": {"on_each_atom's_sign": {"agree": 4, "disagree": 0}, "on_each_pair's_order": {"agree": 5, "disagree": 0, "too_close_to_tell": 1}, "mean_difference": 0.045, "mean_absolute_difference_as_percent_of_the_mean_size": 14.3, "mean_absolute_difference_in_changes_between_atoms_as_percent_of_their_mean_size": 16.9}}, "median minutes for one hole on 32 CPUs, with each functional starting from the last one's orbitals": {"PBEsol": 4.0, "r²SCAN": 5.0, "HSE06": 21.1}, "run_times": ["single points of the ground state in VASP, in PBEsol, then r²SCAN, then HSE06, 3 runs (257 to 258 atoms): 2,032 to 2,347 s each on 32 vCPUs (AMD EPYC).", "single points with a core hole in VASP, in PBEsol, then r²SCAN, then HSE06, 13 runs (257 to 258 atoms): 1,259 to 2,307 s each on 32 vCPUs (AMD EPYC, Intel Xeon)."]}